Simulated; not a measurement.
{"formula": "CsY(SeO3)2", "space_group": "Pa-3", "property": "electronic permittivity and Born charges", "method": {"name": "HSE06 perturbation theory, with the ions held, on the structure from r²SCAN", "program": "dft", "known_error": "In our tests of HSE06 on 19 crystals without moments, the electronic permittivity was typically 2% from the measured one, and at worst 35% too low."}, "notes": ["The indices and the reflectance, at normal incidence, hold well below the gap and above the vibrations, and the polarisability is by Clausius and Mossotti's relation.", "Tensors have x along a and y in the plane of a and b, and a Born tensor is that of the atom at its site's listed position, with a row for each direction of the field.", "The structure's stability wasn't tested in HSE06.", "The remaining notes are on the crystal's structure and ground state.", "The gap in r²SCAN is typically 20 to 30% too narrow, by our tests."], "structure": {"cell": {"a": 8.857}, "sites": [["Cs", "4a", 0, 0, 0], ["Y", "4b", 0.5, 0.5, 0.5], ["Se", "8c", 0.2379, 0.2379, 0.2379], ["O", "24d", 0.0821, 0.1796, 0.6614]], "relaxed_in": "r²SCAN", "starting_structure": "a measured one from the Crystallography Open Database"}, "values": {"electronic_permittivity": 3.07, "refractive_index": 1.75, "principal_refractive_indices": [1.753, 1.753, 1.753], "birefringence": 0.0, "reflectance_below_the_gap": 0.075, "electronic_polarisability_Å3_per_formula_unit": 16.9, "electronic_permittivity_tensor": [[3.07, 0, 0], [0, 3.07, 0], [0, 0, 3.07]], "born_charges_e": [{"site": "Cs", "mean": 1.34, "tensor": [[1.34, 0.02, 0.05], [0.05, 1.34, 0.02], [0.02, 0.05, 1.34]]}, {"site": "Y", "mean": 4.46, "tensor": [[4.46, -0.01, -0.41], [-0.41, 4.46, -0.01], [-0.01, -0.41, 4.46]]}, {"site": "Se", "mean": 2.72, "tensor": [[2.72, -0.36, -0.52], [-0.52, 2.72, -0.36], [-0.36, -0.52, 2.72]]}, {"site": "O", "mean": -1.88, "tensor": [[-2.11, -0.66, -0.79], [-1.14, -1.97, -0.89], [-0.52, -0.44, -1.55]]}]}, "ground_state": {"method": "r²SCAN", "program": "dft", "energy_above_hull_meV_per_atom": 0, "magnetic_order": "none"}, "run_times": {"this_property": ["HSE06 single point (40 atoms, 4 k-points): 17 s on 16 vCPUs (AMD EPYC).", "HSE06 DFPT permittivity and Born charges with their ground state (40 atoms, 4 k-points, further k-points of its own for the field's response): 99 s on 16 vCPUs (AMD EPYC).", "Together these used 31 vCPU-minutes."]}}